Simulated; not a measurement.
{"formula": "SI2O6", "space_group": "C2/c", "property": "point defect", "of": {"defect": "interstitial Cu"}, "method": {"name": "HSE06 supercell at one k-point, with the atoms held where r²SCAN+rVV10 left them after a search in PBEsol, and corrected for its size", "program": "VASP 6.6.1, with our DFT code for the band gap and the permittivities, and pydefect 0.10.1 for the correction", "known_error": "Twelve levels of V to Ni in five semiconductors, none an oxide or halide, lay 0.2 eV too near the valence band on average and up to 0.75."}, "notes": ["Charges from +3 to −3 were calculated, in a supercell of 54 atoms whose images lie 9.8 Å apart. There, at one mean-value k-point, away from Γ, VASP relaxed 15 defect structures with PBEsol, and then, with r²SCAN+rVV10, the best at each charge that the defect held. A relaxation stops, often at its first step in the second functional, once it is predicted to gain under 4 meV more in the first or 8 meV in the second, and that gain is counted. One that runs out of steps may have up to 50 meV left. The size correction (after Kumagai and Oba) uses a static permittivity of 4 to 47 by axis.", "Each charge's spin was chosen at a k-point that splits degenerate levels, and in PBEsol unless another came close there, so a higher one may be the true one. Only its likeliest places were calculated, so a lower one may have been missed. Only the nearest neighbours are listed, so longer bonds may be left out.", "The remaining notes are on the crystal's structure and ground state.", "The gap in r²SCAN+rVV10 is typically 20 to 30% too narrow, by our tests."], "caution": "Some of these results are doubtful; see the notes after them.", "structure": {"cell": {"a": 15.198, "b": 4.681, "c": 9.826, "beta": 125.14}, "sites": [["S", "4e", 0, 0.1852, 0.25], ["I", "8f", 0.1635, 0.2898, 0.7531], ["O", "8f", 0.0215, 0.3615, 0.1471], ["O", "8f", 0.0947, 0.0025, 0.3686], ["O", "8f", 0.2159, 0.4902, 0.1417]], "relaxed_in": "r²SCAN+rVV10", "starting_structure": "a calculated one from the Materials Project"}, "values": {"host_band_gap_eV": 3.08, "stable_charges": [2, 1], "further_charges_may_be_stable": true, "transition_levels": [{"charges": "+2/+1", "above_valence_band_eV": 1.74, "below_conduction_band_eV": 1.34}]}, "ground_state": {"method": "r²SCAN+rVV10", "program": "our DFT code", "energy_above_hull_meV_per_atom": 0, "magnetic_order": "none"}, "notes_on_the_results": {"notes": ["VASP then ran HSE06 on seven of the defect's structures and on the perfect cell, with the atoms held. Those are the states that were stable in r²SCAN or might become so, with any other spin that lay lowest in PBEsol but that neither of the two could hold, and the hybrid hasn't tested any other charge. The valence-band top is the perfect cell's highest level, moved by r²SCAN's step from its k-point to the true top, and the gap of 3.1 eV is HSE06's by our DFT code. These values leave out spin–orbit coupling, which narrows the ground state's gap by 0.10 eV.", "The study in r²SCAN has these doubts. At a charge of +3, but for the move of the valence-band top to HSE06's, holes are bound hardly more deeply than in the perfect crystal, if at all, and may lie on the host. So that charge isn't counted. A charge more negative than −1 would be unusual for this defect, and isn't counted. Its last electrons may be trapped on the host's atoms beside it. Whether a charge more positive than +2 is stable isn't known, since that turns on an energy that this method can't give. Whether a charge more negative than +1 is stable isn't known, since that turns on an energy that this method can't give. The hybrid ran only on its structures, so a level beside a charge of +3 and −3 isn't settled here either.", "As the Fermi level rises through the gap, the defect's charge seems to go from +2 to +1, then −3. (+2/+1) lies 1.74 eV above the valence-band top and 1.34 eV below the conduction-band bottom. (+1/−3) isn't settled, and came out 2.20 eV above the valence-band top and 0.88 eV below the conduction-band bottom. It takes more than one electron at once (negative U), and there the charge 0 lies 0.26 eV higher, −1 lies 0.19 eV higher and −2 lies 0.36 eV higher.", "Counting from the valence-band top, the study from r²SCAN+rVV10's energies, in the same gap, has (+3/+2) at 0.16 eV; (+2/+1) at 1.57 eV; (+1/−3) at 2.19 eV. Not all of that study's levels are settled.", "At a charge of +1, it has 4 O at 2.05 to 2.08 Å. At a charge of +2, with one unpaired electron and 75% of the atoms' spin on one Cu, it has 4 O at 1.97 Å. At a charge of −3, it has 3 O at 1.96 to 2.16 Å, and 4 O atoms have moved 0.7 to 0.9 Å off their sites.", "At a charge of −3, HSE06 leaves a force of 0.7 eV/Å, net of any in the perfect cell, on an atom, so that state might gain up to some tenths of an eV by relaxing.", "At a charge of −1 and −3 at least one starting structure didn't settle, or rearranged the whole cell, and is left out. Where Cu has a partly filled d or f shell, its levels are less sure, since its structures and spins come from semilocal functionals, and a hybrid too can misplace such a shell.", "HSE06 often makes so wide a gap too narrow, by a few tenths of an eV or, in the widest, by over 2 eV, so levels may lie further from one edge or both than is given, and one just inside the true gap may be missed."]}, "run_times": {"this_property": ["Our DFT code, r²SCAN single point (18 atoms, 40 k-points): 10 s on 4 vCPUs (AMD EPYC).", "Our DFT code, r²SCAN single point (18 atoms, 135 k-points): 12 s on 16 vCPUs (AMD EPYC).", "Our DFT code, r²SCAN single point with band energies (18 atoms, 40 k-points, bands at 86 k-points): 11 s on 16 vCPUs (AMD EPYC).", "Our DFT code, r²SCAN single point with band energies, 2 runs (18 atoms, 40 k-points): 13 s (bands at 18 k-points) and 17 s (bands at 26 k-points) on 4 vCPUs (AMD EPYC).", "Our DFT code, HSE06 single point with band energies (18 atoms, 45 k-points, bands at 5 k-points): 2.6 min on 16 vCPUs (AMD EPYC).", "Our DFT code, r²SCAN single point with band energies (18 atoms, 81 k-points, bands at 4 k-points): 16 s on 4 vCPUs (AMD EPYC).", "Our DFT code, r²SCAN DFPT Γ-point phonons, permittivity and Born charges with their ground state (18 atoms, 60 k-points, further k-points of its own for the field's response): 72 s on 16 vCPUs (AMD EPYC).", "Our DFT code, r²SCAN DFPT Γ-point phonons with their ground state (18 atoms, 225 k-points): 93 s on 16 vCPUs (AMD EPYC).", "pydefect, finite-size charge corrections, 25 runs: 2 to 4 s each on 4 vCPUs, summing to 69 s.", "Its runs, timed or not, include those on the perfect crystal, and the semilocal search for the defect's structures."]}}